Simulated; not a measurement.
{"series": "On α-AlF₃(11-20), one Al atom takes one CH₃ after another", "what_changes": "their number", "about": "These values are gathered from the members' own records, and the series may have further members that aren't given here. A pair of members is compared in the methods that have both. The methods disagree on it if two put it in opposite orders, each by more than any stated margin, and it's otherwise too close to tell if one is within that margin. Signs are counted likewise. A percentage is null where the mean size is within the margin. Agreement between methods doesn't show that they're right.", "quantities": [{"quantity": "the energy to take up the last ligand from its acid, in eV", "methods_and_checks": ["A model of a step in thermal atomic layer etching. Materials and reagents are varied systematically, so this pair needn't be a known or workable etch. Each value is the energy of its equation's right side less the left, so a large positive one is a very unfavourable step. What isn't in square brackets is a gas. Each gas is the one written molecule, though some would condense or form dimers, as those of Al and Ga do strongly. Plane-wave PAW DFT, with no zero-point terms. Learned potentials proposed the structures, r²SCAN+rVV10 converged them, and any other method is a single point on those. RPBE has no dispersion term, so can put a state that dispersion binds, as it does a large adsorbed molecule, far too high. This sort missed our check against the temperatures at which chlorosilanes and TiCl₄ begin to etch fluoride powders, which tests only an order. Over 17 cases, the energy of an atom's whole removal from one flat face in r²SCAN+rVV10 put 28 of 38 like pairs (74%) in the measured order, where the mark was 75% and chance gives 50%. Those cases rest on seven slabs, and no other ligand or sort of surface was tested. With two or more ligands on the atom, one search alone can miss a far lower form. "], "members": [{"member": "1", "note": "[surface] + CH₄ → [Al with 1 CH₃] + HF.", "r²SCAN+rVV10": 1.88, "HSE06-D3(BJ)": 1.72, "rev-vdW-DF2": 1.75, "RPBE": 1.84, "ωB97M-V": 1.78}, {"member": "2", "note": "[Al with 1 CH₃] + CH₄ → [Al with 2 CH₃] + HF. By a learned potential, the surface with 2 CH₃ on its Al atom and 2 F fewer is metastable by about 1.5 eV.", "r²SCAN+rVV10": 3.47, "HSE06-D3(BJ)": 3.31, "rev-vdW-DF2": 3.24, "RPBE": 3.19, "ωB97M-V": 3.35}, {"member": "3", "note": "[Al with 2 CH₃] + CH₄ → [Al with 3 CH₃] + HF. With 3 CH₃, the Al atom has moved 2.2 Å from its site, and is already partly removed. By a learned potential, the surface with 2 CH₃ on its Al atom and 2 F fewer is metastable by about 1.5 eV.", "r²SCAN+rVV10": 2.67, "HSE06-D3(BJ)": 2.47, "rev-vdW-DF2": 2.54, "RPBE": 2.65, "ωB97M-V": 2.59}], "agreement": {"margin": 0.03, "all methods but RPBE": {"on_each_member's_sign": {"agree": 3, "disagree": 0}, "on_each_pair's_order": {"agree": 3, "disagree": 0}}, "all methods": {"on_each_member's_sign": {"agree": 3, "disagree": 0}, "on_each_pair's_order": {"agree": 3, "disagree": 0}}, "HSE06-D3(BJ) against r²SCAN+rVV10": {"on_each_member's_sign": {"agree": 3, "disagree": 0}, "on_each_pair's_order": {"agree": 3, "disagree": 0}, "mean_difference": -0.173, "mean_absolute_difference_as_percent_of_the_mean_size": 6.5, "mean_absolute_difference_in_changes_between_members_as_percent_of_their_mean_size": 2.5}, "rev-vdW-DF2 against r²SCAN+rVV10": {"on_each_member's_sign": {"agree": 3, "disagree": 0}, "on_each_pair's_order": {"agree": 3, "disagree": 0}, "mean_difference": -0.163, "mean_absolute_difference_as_percent_of_the_mean_size": 6.1, "mean_absolute_difference_in_changes_between_members_as_percent_of_their_mean_size": 6.3}, "ωB97M-V against r²SCAN+rVV10": {"on_each_member's_sign": {"agree": 3, "disagree": 0}, "on_each_pair's_order": {"agree": 3, "disagree": 0}, "mean_difference": -0.1, "mean_absolute_difference_as_percent_of_the_mean_size": 3.7, "mean_absolute_difference_in_changes_between_members_as_percent_of_their_mean_size": 2.5}, "RPBE against r²SCAN+rVV10": {"on_each_member's_sign": {"agree": 3, "disagree": 0}, "on_each_pair's_order": {"agree": 3, "disagree": 0}, "mean_difference": -0.113, "mean_absolute_difference_as_percent_of_the_mean_size": 4.2, "mean_absolute_difference_in_changes_between_members_as_percent_of_their_mean_size": 16.4}}}, {"quantity": "the energy for the atom to leave with its ligands, in eV", "methods_and_checks": ["A model of a step in thermal atomic layer etching. Materials and reagents are varied systematically, so this pair needn't be a known or workable etch. Each value is the energy of its equation's right side less the left, so a large positive one is a very unfavourable step. What isn't in square brackets is a gas. Each gas is the one written molecule, though some would condense or form dimers, as those of Al and Ga do strongly. Plane-wave PAW DFT, with no zero-point terms. Learned potentials proposed the structures, r²SCAN+rVV10 converged them, and any other method is a single point on those. RPBE has no dispersion term, so can put a state that dispersion binds, as it does a large adsorbed molecule, far too high. This sort missed our check against the temperatures at which chlorosilanes and TiCl₄ begin to etch fluoride powders, which tests only an order. Over 17 cases, the energy of an atom's whole removal from one flat face in r²SCAN+rVV10 put 28 of 38 like pairs (74%) in the measured order, where the mark was 75% and chance gives 50%. Those cases rest on seven slabs, and no other ligand or sort of surface was tested. With two or more ligands on the atom, one search alone can miss a far lower form. "], "members": [{"member": "1", "note": "[Al with 1 CH₃] → [vacancy] + AlF₂(CH₃). In r²SCAN+rVV10 the vacancy can heal by 0.9 eV.", "r²SCAN+rVV10": 4.17, "HSE06-D3(BJ)": 3.82, "rev-vdW-DF2": 3.44, "RPBE": 2.02, "ωB97M-V": 3.97}, {"member": "2", "note": "[Al with 2 CH₃] → [vacancy] + AlF(CH₃)₂. By a learned potential, the surface with 2 CH₃ on its Al atom and 2 F fewer is metastable by about 1.5 eV. In r²SCAN+rVV10 the vacancy can heal by 0.9 eV.", "r²SCAN+rVV10": 2.73, "HSE06-D3(BJ)": 2.42, "rev-vdW-DF2": 2.16, "RPBE": 0.75, "ωB97M-V": 2.6}, {"member": "3", "note": "[Al with 3 CH₃] → [vacancy] + Al(CH₃)₃. With 3 CH₃, the Al atom has moved 2.2 Å from its site, and is already partly removed. By a learned potential, the surface with 3 CH₃ on its Al atom and 3 F fewer is metastable by about 1.2 eV. In r²SCAN+rVV10 the vacancy can heal by 0.9 eV.", "r²SCAN+rVV10": 2.24, "HSE06-D3(BJ)": 1.99, "rev-vdW-DF2": 1.72, "RPBE": 0.16, "ωB97M-V": 2.12}], "agreement": {"margin": 0.03, "all methods but RPBE": {"on_each_member's_sign": {"agree": 3, "disagree": 0}, "on_each_pair's_order": {"agree": 3, "disagree": 0}}, "all methods": {"on_each_member's_sign": {"agree": 3, "disagree": 0}, "on_each_pair's_order": {"agree": 3, "disagree": 0}}, "HSE06-D3(BJ) against r²SCAN+rVV10": {"on_each_member's_sign": {"agree": 3, "disagree": 0}, "on_each_pair's_order": {"agree": 3, "disagree": 0}, "mean_difference": -0.303, "mean_absolute_difference_as_percent_of_the_mean_size": 10.0, "mean_absolute_difference_in_changes_between_members_as_percent_of_their_mean_size": 5.2}, "rev-vdW-DF2 against r²SCAN+rVV10": {"on_each_member's_sign": {"agree": 3, "disagree": 0}, "on_each_pair's_order": {"agree": 3, "disagree": 0}, "mean_difference": -0.607, "mean_absolute_difference_as_percent_of_the_mean_size": 19.9, "mean_absolute_difference_in_changes_between_members_as_percent_of_their_mean_size": 10.9}, "ωB97M-V against r²SCAN+rVV10": {"on_each_member's_sign": {"agree": 3, "disagree": 0}, "on_each_pair's_order": {"agree": 3, "disagree": 0}, "mean_difference": -0.15, "mean_absolute_difference_as_percent_of_the_mean_size": 4.9, "mean_absolute_difference_in_changes_between_members_as_percent_of_their_mean_size": 4.1}, "RPBE against r²SCAN+rVV10": {"on_each_member's_sign": {"agree": 3, "disagree": 0}, "on_each_pair's_order": {"agree": 3, "disagree": 0}, "mean_difference": -2.07, "mean_absolute_difference_as_percent_of_the_mean_size": 67.9, "mean_absolute_difference_in_changes_between_members_as_percent_of_their_mean_size": 8.8}}}, {"quantity": "the energy of the whole removal from this site, in eV", "methods_and_checks": ["A model of a step in thermal atomic layer etching. Materials and reagents are varied systematically, so this pair needn't be a known or workable etch. Each value is the energy of its equation's right side less the left, so a large positive one is a very unfavourable step. What isn't in square brackets is a gas. Each gas is the one written molecule, though some would condense or form dimers, as those of Al and Ga do strongly. Plane-wave PAW DFT, with no zero-point terms. Learned potentials proposed the structures, r²SCAN+rVV10 converged them, and any other method is a single point on those. RPBE has no dispersion term, so can put a state that dispersion binds, as it does a large adsorbed molecule, far too high. This sort missed our check against the temperatures at which chlorosilanes and TiCl₄ begin to etch fluoride powders, which tests only an order. Over 17 cases, the energy of an atom's whole removal from one flat face in r²SCAN+rVV10 put 28 of 38 like pairs (74%) in the measured order, where the mark was 75% and chance gives 50%. Those cases rest on seven slabs, and no other ligand or sort of surface was tested. With two or more ligands on the atom, one search alone can miss a far lower form. "], "members": [{"member": "1", "note": "[surface] + CH₄ → [vacancy] + AlF₂(CH₃) + HF. In r²SCAN+rVV10 the vacancy can heal by 0.9 eV.", "r²SCAN+rVV10": 6.05, "HSE06-D3(BJ)": 5.54, "rev-vdW-DF2": 5.19, "RPBE": 3.87, "ωB97M-V": 5.75}, {"member": "2", "note": "[surface] + 2 CH₄ → [vacancy] + AlF(CH₃)₂ + 2 HF. In r²SCAN+rVV10 the vacancy can heal by 0.9 eV.", "r²SCAN+rVV10": 8.08, "HSE06-D3(BJ)": 7.44, "rev-vdW-DF2": 7.15, "RPBE": 5.78, "ωB97M-V": 7.73}, {"member": "3", "note": "[surface] + 3 CH₄ → [vacancy] + Al(CH₃)₃ + 3 HF. In r²SCAN+rVV10 the vacancy can heal by 0.9 eV.", "r²SCAN+rVV10": 10.25, "HSE06-D3(BJ)": 9.48, "rev-vdW-DF2": 9.25, "RPBE": 7.84, "ωB97M-V": 9.84}], "agreement": {"margin": 0.03, "all methods but RPBE": {"on_each_member's_sign": {"agree": 3, "disagree": 0}, "on_each_pair's_order": {"agree": 3, "disagree": 0}}, "all methods": {"on_each_member's_sign": {"agree": 3, "disagree": 0}, "on_each_pair's_order": {"agree": 3, "disagree": 0}}, "HSE06-D3(BJ) against r²SCAN+rVV10": {"on_each_member's_sign": {"agree": 3, "disagree": 0}, "on_each_pair's_order": {"agree": 3, "disagree": 0}, "mean_difference": -0.64, "mean_absolute_difference_as_percent_of_the_mean_size": 7.9, "mean_absolute_difference_in_changes_between_members_as_percent_of_their_mean_size": 6.2}, "rev-vdW-DF2 against r²SCAN+rVV10": {"on_each_member's_sign": {"agree": 3, "disagree": 0}, "on_each_pair's_order": {"agree": 3, "disagree": 0}, "mean_difference": -0.93, "mean_absolute_difference_as_percent_of_the_mean_size": 11.4, "mean_absolute_difference_in_changes_between_members_as_percent_of_their_mean_size": 3.3}, "ωB97M-V against r²SCAN+rVV10": {"on_each_member's_sign": {"agree": 3, "disagree": 0}, "on_each_pair's_order": {"agree": 3, "disagree": 0}, "mean_difference": -0.353, "mean_absolute_difference_as_percent_of_the_mean_size": 4.3, "mean_absolute_difference_in_changes_between_members_as_percent_of_their_mean_size": 2.6}, "RPBE against r²SCAN+rVV10": {"on_each_member's_sign": {"agree": 3, "disagree": 0}, "on_each_pair's_order": {"agree": 3, "disagree": 0}, "mean_difference": -2.3, "mean_absolute_difference_as_percent_of_the_mean_size": 28.3, "mean_absolute_difference_in_changes_between_members_as_percent_of_their_mean_size": 5.5}}}, {"quantity": "the energy of the whole removal from the bulk crystal, in eV", "methods_and_checks": ["A model of a step in thermal atomic layer etching. Materials and reagents are varied systematically, so this pair needn't be a known or workable etch. Each value is the energy of its equation's right side less the left, so a large positive one is a very unfavourable step. What isn't in square brackets is a gas. Each gas is the one written molecule, though some would condense or form dimers, as those of Al and Ga do strongly. Plane-wave PAW DFT, with no zero-point terms. Learned potentials proposed the structures, r²SCAN+rVV10 converged them, and any other method is a single point on those. RPBE has no dispersion term, so can put a state that dispersion binds, as it does a large adsorbed molecule, far too high. This sort missed our check against the temperatures at which chlorosilanes and TiCl₄ begin to etch fluoride powders, which tests only an order. Over 17 cases, the energy of an atom's whole removal from one flat face in r²SCAN+rVV10 put 28 of 38 like pairs (74%) in the measured order, where the mark was 75% and chance gives 50%. Those cases rest on seven slabs, and no other ligand or sort of surface was tested. With two or more ligands on the atom, one search alone can miss a far lower form. "], "members": [{"member": "1", "note": "[Al's share of the crystal] + CH₄ → AlF₂(CH₃) + HF.", "r²SCAN+rVV10": 5.2, "HSE06-D3(BJ)": 4.77, "rev-vdW-DF2": 4.5, "RPBE": 3.44, "ωB97M-V": 4.95}, {"member": "2", "note": "[Al's share of the crystal] + 2 CH₄ → AlF(CH₃)₂ + 2 HF.", "r²SCAN+rVV10": 7.23, "HSE06-D3(BJ)": 6.67, "rev-vdW-DF2": 6.46, "RPBE": 5.36, "ωB97M-V": 6.92}, {"member": "3", "note": "[Al's share of the crystal] + 3 CH₄ → Al(CH₃)₃ + 3 HF.", "r²SCAN+rVV10": 9.4, "HSE06-D3(BJ)": 8.71, "rev-vdW-DF2": 8.56, "RPBE": 7.42, "ωB97M-V": 9.04}], "agreement": {"margin": 0.03, "all methods but RPBE": {"on_each_member's_sign": {"agree": 3, "disagree": 0}, "on_each_pair's_order": {"agree": 3, "disagree": 0}}, "all methods": {"on_each_member's_sign": {"agree": 3, "disagree": 0}, "on_each_pair's_order": {"agree": 3, "disagree": 0}}, "HSE06-D3(BJ) against r²SCAN+rVV10": {"on_each_member's_sign": {"agree": 3, "disagree": 0}, "on_each_pair's_order": {"agree": 3, "disagree": 0}, "mean_difference": -0.56, "mean_absolute_difference_as_percent_of_the_mean_size": 7.7, "mean_absolute_difference_in_changes_between_members_as_percent_of_their_mean_size": 6.2}, "rev-vdW-DF2 against r²SCAN+rVV10": {"on_each_member's_sign": {"agree": 3, "disagree": 0}, "on_each_pair's_order": {"agree": 3, "disagree": 0}, "mean_difference": -0.77, "mean_absolute_difference_as_percent_of_the_mean_size": 10.6, "mean_absolute_difference_in_changes_between_members_as_percent_of_their_mean_size": 3.3}, "ωB97M-V against r²SCAN+rVV10": {"on_each_member's_sign": {"agree": 3, "disagree": 0}, "on_each_pair's_order": {"agree": 3, "disagree": 0}, "mean_difference": -0.307, "mean_absolute_difference_as_percent_of_the_mean_size": 4.2, "mean_absolute_difference_in_changes_between_members_as_percent_of_their_mean_size": 2.6}, "RPBE against r²SCAN+rVV10": {"on_each_member's_sign": {"agree": 3, "disagree": 0}, "on_each_pair's_order": {"agree": 3, "disagree": 0}, "mean_difference": -1.87, "mean_absolute_difference_as_percent_of_the_mean_size": 25.7, "mean_absolute_difference_in_changes_between_members_as_percent_of_their_mean_size": 5.2}}}, {"quantity": "the energy to take up the last ligand from another reagent, in eV", "methods_and_checks": ["A model of a step in thermal atomic layer etching. Materials and reagents are varied systematically, so this pair needn't be a known or workable etch. Each value is the energy of its equation's right side less the left, so a large positive one is a very unfavourable step. What isn't in square brackets is a gas. Each gas is the one written molecule, though some would condense or form dimers, as those of Al and Ga do strongly. Plane-wave PAW DFT, with no zero-point terms. Learned potentials proposed the structures, r²SCAN+rVV10 converged them, and any other method is a single point on those. RPBE has no dispersion term, so can put a state that dispersion binds, as it does a large adsorbed molecule, far too high. This sort missed our check against the temperatures at which chlorosilanes and TiCl₄ begin to etch fluoride powders, which tests only an order. Over 17 cases, the energy of an atom's whole removal from one flat face in r²SCAN+rVV10 put 28 of 38 like pairs (74%) in the measured order, where the mark was 75% and chance gives 50%. Those cases rest on seven slabs, and no other ligand or sort of surface was tested. With two or more ligands on the atom, one search alone can miss a far lower form. "], "members": [{"member": "1", "note": "[surface] + Al(CH₃)₃ → [Al with 1 CH₃] + AlF(CH₃)₂.", "r²SCAN+rVV10": -0.29, "HSE06-D3(BJ)": -0.32, "rev-vdW-DF2": -0.35, "RPBE": -0.22, "ωB97M-V": -0.34}, {"member": "2", "note": "[Al with 1 CH₃] + Al(CH₃)₃ → [Al with 2 CH₃] + AlF(CH₃)₂. By a learned potential, the surface with 2 CH₃ on its Al atom and 2 F fewer is metastable by about 1.5 eV.", "r²SCAN+rVV10": 1.3, "HSE06-D3(BJ)": 1.27, "rev-vdW-DF2": 1.13, "RPBE": 1.13, "ωB97M-V": 1.24}, {"member": "3", "note": "[Al with 2 CH₃] + Al(CH₃)₃ → [Al with 3 CH₃] + AlF(CH₃)₂. With 3 CH₃, the Al atom has moved 2.2 Å from its site, and is already partly removed. By a learned potential, the surface with 2 CH₃ on its Al atom and 2 F fewer is metastable by about 1.5 eV.", "r²SCAN+rVV10": 0.5, "HSE06-D3(BJ)": 0.43, "rev-vdW-DF2": 0.44, "RPBE": 0.59, "ωB97M-V": 0.48}], "agreement": {"margin": 0.03, "all methods but RPBE": {"on_each_member's_sign": {"agree": 3, "disagree": 0}, "on_each_pair's_order": {"agree": 3, "disagree": 0}}, "all methods": {"on_each_member's_sign": {"agree": 3, "disagree": 0}, "on_each_pair's_order": {"agree": 3, "disagree": 0}}, "HSE06-D3(BJ) against r²SCAN+rVV10": {"on_each_member's_sign": {"agree": 3, "disagree": 0}, "on_each_pair's_order": {"agree": 3, "disagree": 0}, "mean_difference": -0.0433, "mean_absolute_difference_as_percent_of_the_mean_size": 6.2, "mean_absolute_difference_in_changes_between_members_as_percent_of_their_mean_size": 2.5}, "rev-vdW-DF2 against r²SCAN+rVV10": {"on_each_member's_sign": {"agree": 3, "disagree": 0}, "on_each_pair's_order": {"agree": 3, "disagree": 0}, "mean_difference": -0.0967, "mean_absolute_difference_as_percent_of_the_mean_size": 13.9, "mean_absolute_difference_in_changes_between_members_as_percent_of_their_mean_size": 6.9}, "ωB97M-V against r²SCAN+rVV10": {"on_each_member's_sign": {"agree": 3, "disagree": 0}, "on_each_pair's_order": {"agree": 3, "disagree": 0}, "mean_difference": -0.0433, "mean_absolute_difference_as_percent_of_the_mean_size": 6.2, "mean_absolute_difference_in_changes_between_members_as_percent_of_their_mean_size": 2.5}, "RPBE against r²SCAN+rVV10": {"on_each_member's_sign": {"agree": 3, "disagree": 0}, "on_each_pair's_order": {"agree": 3, "disagree": 0}, "mean_difference": -0.00333, "mean_absolute_difference_as_percent_of_the_mean_size": 15.8, "mean_absolute_difference_in_changes_between_members_as_percent_of_their_mean_size": 16.4}}}, {"quantity": "the energy of the whole removal from this site by that reagent, in eV", "methods_and_checks": ["A model of a step in thermal atomic layer etching. Materials and reagents are varied systematically, so this pair needn't be a known or workable etch. Each value is the energy of its equation's right side less the left, so a large positive one is a very unfavourable step. What isn't in square brackets is a gas. Each gas is the one written molecule, though some would condense or form dimers, as those of Al and Ga do strongly. Plane-wave PAW DFT, with no zero-point terms. Learned potentials proposed the structures, r²SCAN+rVV10 converged them, and any other method is a single point on those. RPBE has no dispersion term, so can put a state that dispersion binds, as it does a large adsorbed molecule, far too high. This sort missed our check against the temperatures at which chlorosilanes and TiCl₄ begin to etch fluoride powders, which tests only an order. Over 17 cases, the energy of an atom's whole removal from one flat face in r²SCAN+rVV10 put 28 of 38 like pairs (74%) in the measured order, where the mark was 75% and chance gives 50%. Those cases rest on seven slabs, and no other ligand or sort of surface was tested. With two or more ligands on the atom, one search alone can miss a far lower form. "], "members": [{"member": "1", "note": "[surface] + Al(CH₃)₃ → [vacancy] + AlF₂(CH₃) + AlF(CH₃)₂. In r²SCAN+rVV10 the vacancy can heal by 0.9 eV.", "r²SCAN+rVV10": 3.88, "HSE06-D3(BJ)": 3.5, "rev-vdW-DF2": 3.09, "RPBE": 1.81, "ωB97M-V": 3.63}, {"member": "2", "note": "[surface] + 2 Al(CH₃)₃ → [vacancy] + 3 AlF(CH₃)₂. In r²SCAN+rVV10 the vacancy can heal by 0.9 eV.", "r²SCAN+rVV10": 3.74, "HSE06-D3(BJ)": 3.37, "rev-vdW-DF2": 2.95, "RPBE": 1.66, "ωB97M-V": 3.5}, {"member": "3", "note": "[surface] + 2 Al(CH₃)₃ → [vacancy] + 3 AlF(CH₃)₂. In r²SCAN+rVV10 the vacancy can heal by 0.9 eV.", "r²SCAN+rVV10": 3.74, "HSE06-D3(BJ)": 3.37, "rev-vdW-DF2": 2.95, "RPBE": 1.66, "ωB97M-V": 3.5}], "agreement": {"margin": 0.03, "all methods but RPBE": {"on_each_member's_sign": {"agree": 3, "disagree": 0}, "on_each_pair's_order": {"agree": 2, "disagree": 0, "too_close_to_tell": 1}}, "all methods": {"on_each_member's_sign": {"agree": 3, "disagree": 0}, "on_each_pair's_order": {"agree": 2, "disagree": 0, "too_close_to_tell": 1}}, "HSE06-D3(BJ) against r²SCAN+rVV10": {"on_each_member's_sign": {"agree": 3, "disagree": 0}, "on_each_pair's_order": {"agree": 2, "disagree": 0, "too_close_to_tell": 1}, "mean_difference": -0.373, "mean_absolute_difference_as_percent_of_the_mean_size": 9.9, "mean_absolute_difference_in_changes_between_members_as_percent_of_their_mean_size": 7.1}, "rev-vdW-DF2 against r²SCAN+rVV10": {"on_each_member's_sign": {"agree": 3, "disagree": 0}, "on_each_pair's_order": {"agree": 2, "disagree": 0, "too_close_to_tell": 1}, "mean_difference": -0.79, "mean_absolute_difference_as_percent_of_the_mean_size": 20.9, "mean_absolute_difference_in_changes_between_members_as_percent_of_their_mean_size": 0.0}, "ωB97M-V against r²SCAN+rVV10": {"on_each_member's_sign": {"agree": 3, "disagree": 0}, "on_each_pair's_order": {"agree": 2, "disagree": 0, "too_close_to_tell": 1}, "mean_difference": -0.243, "mean_absolute_difference_as_percent_of_the_mean_size": 6.4, "mean_absolute_difference_in_changes_between_members_as_percent_of_their_mean_size": 7.1}, "RPBE against r²SCAN+rVV10": {"on_each_member's_sign": {"agree": 3, "disagree": 0}, "on_each_pair's_order": {"agree": 2, "disagree": 0, "too_close_to_tell": 1}, "mean_difference": -2.08, "mean_absolute_difference_as_percent_of_the_mean_size": 54.8, "mean_absolute_difference_in_changes_between_members_as_percent_of_their_mean_size": 7.1}}}]}